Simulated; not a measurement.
{"formula": "SrCaMgCl6", "space_group": "P-31c", "property": "relaxed structure and formation energy", "method": {"name": "r²SCAN+rVV10", "program": "dft"}, "notes": ["A learned potential took the relaxation's first steps, and DFT finished it. No distortion of lower symmetry was looked for, except any that an order of spins or orbitals brings, so the crystal may be unstable against one.", "The hull is built from a list of measured and predicted phases of these elements, in the same method. Most of those were relaxed by a learned potential and then loosely by DFT, which in a few left the potential's cell as it was.", "Our list of phases has no other structure of this formula, so none was compared.", "The gap of a halide in r²SCAN+rVV10 is typically 25 to 35% too narrow, by our tests."], "values": {"formation_energy_eV_per_atom": -2.627, "energy_above_hull_meV_per_atom": 30, "cohesive_energy_eV_per_atom": 4.17, "band_gap_eV": 6.16, "gap_is_direct": true, "least_direct_gap_eV": 6.16, "density_g_per_cm3": 2.51, "volume_Å3_per_atom": 26.79, "magnetic_order": "none", "dimensions_of_bonding": 3, "is_polar": false, "nearest_neighbours_Å": {"Mg–Cl": 2.51, "Ca–Cl": 2.71, "Sr–Cl": 2.9}, "neighbours": {"Sr": "6 Cl at 2.90 Å [SrCl₆ octahedron]", "Ca": "6 Cl at 2.71 Å [CaCl₆ octahedron, angles 80 to 94°]", "Mg": "6 Cl at 2.51 Å [MgCl₆ octahedron]", "Cl": "1 Mg at 2.51 Å, 1 Ca at 2.71 Å and 1 Sr at 2.90 Å"}, "shortest_distances_of_other_pairs_Å": {"Ca–Mg": 3.88}, "lowest_mixture_of_other_formulas": [{"formula": "MgCl2", "space_group": "R-3m", "share_of_atoms": 0.333, "formation_energy_eV_per_atom": -2.229, "structure_is_from": "the Materials Project"}, {"formula": "CaCl2", "space_group": "Pbca", "share_of_atoms": 0.333, "formation_energy_eV_per_atom": -2.808, "structure_is_by_analogy": true}, {"formula": "SrCl2", "space_group": "Pnma", "share_of_atoms": 0.333, "formation_energy_eV_per_atom": -2.932, "structure_is_by_analogy": true}], "energy_above_that_mixture_meV_per_atom": 30}, "structure": {"cell": {"a": 6.729, "c": 12.299}, "sites": [["Sr", "2b", 0, 0, 0], ["Ca", "2c", "1/3", "2/3", 0.25], ["Mg", "2d", "2/3", "1/3", 0.25], ["Cl", "12i", 0.0237, 0.3675, 0.6324]], "relaxed_in": "r²SCAN+rVV10", "before_relaxation": {"source": "a calculated one from the Alexandria database", "space_group": "P-31c", "cell": {"a": 6.813, "c": 12.546}, "sites": [["Sr", "2b", 0, 0, 0], ["Ca", "2c", "1/3", "2/3", 0.25], ["Mg", "2d", "2/3", "1/3", 0.25], ["Cl", "12i", 0.0235, 0.3665, 0.634]]}}, "notes_on_the_results": {"notes": ["Through its 6 Cl, Sr shares corners with 6 Ca and 6 Mg. Through its 6 Cl, Ca shares edges with 3 Mg, and corners with 6 Sr. Through its 6 Cl, Mg shares edges with 3 Ca, and corners with 6 Sr.", "The formation energy is relative to fcc Sr (ferromagnetic in r²SCAN+rVV10, unlike the real metal; the moments lower that metal by about 8 meV per Sr atom), fcc Ca, hcp Mg and Cl₂ molecules.", "The CaCl₂ in the mixture lies 10 meV per atom below a measured form, which is in space group Pnnm (COD 1011280).", "The SrCl₂ in the mixture lies 9 meV per atom below a measured form, which is in space group Fm-3m (COD 1541509).", "No moments survive from a start with parallel spins.", "The band gap is direct, at Γ."], "on_the_method": {"known_error": "On compounds with a large volume per atom in our tests, it missed measured formation enthalpies by 0.06 eV per atom and volumes by 1.7% on average. Its competing phases and elements may have used any of our builds. Put on one zero, their energies agreed within 0.13 meV per atom in nine of ten, but about one magnetic run in fifty ended in another state."}}, "run_times": {"relaxation_and_ground_state": ["The learned potential PET-MAD, first guess at the structure, which DFT may not use (18 atoms): 13 s on 4 vCPUs (Intel Xeon).", "r²SCAN+rVV10 single point (18 atoms, 32 k-points, spin-polarised): 21 s on 4 vCPUs (Intel Xeon).", "r²SCAN+rVV10 single point (18 atoms, 108 k-points): 26 s on 16 vCPUs (Intel Xeon).", "r²SCAN+rVV10 relaxation (18 atoms, 32 k-points, 5 steps): 7 s on 16 vCPUs (Intel Xeon).", "r²SCAN+rVV10 single point with band energies (18 atoms, 32 k-points, bands at 24 k-points): 13 s on 16 vCPUs (Intel Xeon).", "r²SCAN+rVV10 single point with band energies (18 atoms, 32 k-points, bands at 4 k-points): 21 s on 4 vCPUs (Intel Xeon).", "Together these used 16 vCPU-minutes."]}}